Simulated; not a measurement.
{"formula": "Nb2Rh9Zn", "space_group": "P4/mmm", "property": "orbital make-up of the electronic states", "method": {"name": "r²SCAN, with Löwdin's projections of the states", "program": "our DFT code", "known_error": "In our tests on 61 crystals, our DFT code and VASP agreed within 0.05 eV on a centre and 1 point on a share nine times in ten, but another choice of orbitals often changes a share by 10 to 60% of itself, and typically moves a centre by 0.1 eV, or by 0.3 for an early metal's d and 0.7 for a metal's p."}, "notes": ["Our DFT code projects the states on free atoms' orbitals, made orthogonal by Löwdin's method, and our own script averages over energy, so counts and shares are approximate.", "A shell's centre is the mean energy of the middle 80% of its filled states, over all its element's atoms, and its marks are the means around their 10% and 90% points. Its count includes its share of the bonds, so a formally empty shell has one too.", "In our tests against measurement (in arXiv:1505.05245 and arXiv:2007.11150), r²SCAN put the d states of Zn and Cd 1.6 to 3.2 eV too high.", "Energies are from the Fermi level, and states are counted down to −12 eV, or −17 for Nb 4d and Zn 3d. A shell may have gaps between its marks, so its centre is a mean and needn't be a level. Weight in a distant band can pull a mark far out, and the centre too.", "Densities of states are of both spins, and are converged to about 5%, except beside narrow peaks and in dips. Those at the Fermi level are averaged over about 0.1 eV, so beside a steep edge they take in its tail.", "The rest of the states lies in shells that aren't named, such as most elements' outer s, or in no orbital, as between the atoms. Most metals' empty p shells aren't projected on, so their neighbours' counts and shares take in part of that weight."], "values": {"filled_shells": {"Nb 4d": {"electrons_per_atom": 4.0, "centre_eV": -3.2, "lower_mark_eV": -5.3, "upper_mark_eV": -0.8}, "Rh 4d": {"electrons_per_atom": 8.2, "centre_eV": -2.84, "lower_mark_eV": -5.1, "upper_mark_eV": -0.8}, "Zn 3d": {"electrons_per_atom": 10.0, "centre_eV": -7.01, "lower_mark_eV": -7.1, "upper_mark_eV": -6.2}}, "states_at_the_fermi_level_per_eV_per_atom": 0.69, "mean_states_per_eV_per_atom_in_ranges_from_the_fermi_level": {"−1.5 to 0 eV": 1.19, "−0.3 to 0 eV": 0.9, "0 to 0.3 eV": 0.68, "0 to 1.5 eV": 0.54}, "shares_at_the_fermi_level_percent": {"Rh 4d": 75, "Nb 4d": 11, "the rest": 14}, "states_at_the_fermi_level_per_eV_per_atom_of_its_element": {"Nb 4d": 0.44, "Rh 4d": 0.69, "Zn 3d": 0.03}}, "structure": {"cell": {"a": 3.854, "c": 11.491}, "sites": [["Nb", "2g", 0, 0, 0.3276], ["Rh", "1c", 0.5, 0.5, 0], ["Rh", "2e", 0, 0.5, 0.5], ["Rh", "2h", 0.5, 0.5, 0.3336], ["Rh", "4i", 0, 0.5, 0.1661], ["Zn", "1a", 0, 0, 0]], "relaxed_in": "r²SCAN", "starting_structure": "a calculated one from the Alexandria database"}, "ground_state": {"method": "r²SCAN", "program": "our DFT code", "energy_above_hull_meV_per_atom": 19, "magnetic_order": "none"}, "notes_on_the_results": {"notes": ["Within 1.5 eV of the Fermi level the density of states, per eV and atom and averaged over about 0.1 eV, is highest (1.61) at −1.30 eV. Within 1.5 eV of the Fermi level it is lowest (0.20) at +1.25 eV."]}, "run_times": {"this_property": ["Our DFT code, r²SCAN single point with density of states (12 atoms, 243 k-points, 1,734-point k-mesh for the density of states): 32 s on 16 vCPUs (Intel Xeon)."]}}